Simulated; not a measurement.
{"formula": "Er2O2(CN2)", "space_group": "P-3m1", "property": "dielectric response", "method": {"name": "r²SCAN perturbation theory, at 0 K", "program": "our DFT code", "known_error": "In our tests against measurements, in r²SCAN, electronic permittivities of main-group and closed-shell compounds were typically 4% too high (65 crystals), and static ones under 20 were 4% off (85, mostly measured at room temperature); in oxides with 4f in the core, three electronic ones were within 7% and four static ones under 30 were 1 to 22% off."}, "notes": ["The indices and the reflectance, at normal incidence, hold well below the gap and above the vibrations, and the polarisability is by Clausius and Mossotti's relation. A single permittivity is a mean over directions, and the single index and the reflectance follow from the mean electronic permittivity. The principal indices are listed lowest first, and the birefringence is their spread.", "Tensors have x along a and y in the plane of a and b, and a Born tensor is that of the atom at its site's listed position, with a row for each direction of the field.", "The listed frequencies are harmonic, at Γ and transverse, with each degenerate set given once. Stability away from Γ wasn't calculated.", "The remaining notes are on the crystal's structure and ground state.", "Er is calculated as trivalent, with its 4f electrons held in the core, so their moment and levels are left out. Its PAW file is pslibrary's, regenerated with an added f projector that was set by agreement with VASP.", "The gap in r²SCAN is usually too narrow, but the 4f levels that are left out, above all Pr's and Tb's, can really lie inside a wide gap, and make the real one narrower still."], "structure": {"cell": {"a": 3.656, "c": 8.11}, "sites": [["Er", "2d", "1/3", "2/3", 0.3237], ["C", "1a", 0, 0, 0], ["O", "2d", "1/3", "2/3", 0.6025], ["N", "2c", 0, 0, 0.1512]], "relaxed_in": "r²SCAN", "starting_structure": "a calculated one from the Materials Project"}, "values": {"static_permittivity": 10.7, "electronic_permittivity": 3.8, "ionic_permittivity": 6.94, "refractive_index": 1.95, "principal_refractive_indices": [1.848, 1.848, 2.14], "birefringence": 0.292, "reflectance_below_the_gap": 0.104, "electronic_polarisability_Å3_per_formula_unit": 10.8, "static_permittivity_tensor": [[9.9, 0, 0], [0, 9.9, 0], [0, 0, 12.4]], "electronic_permittivity_tensor": [[3.41, 0, 0], [0, 3.41, 0], [0, 0, 4.58]], "born_charges_e": [{"site": "Er", "mean": 3.82, "tensor": [[3.74, 0, 0], [0, 3.74, 0], [0, 0, 3.98]]}, {"site": "C", "mean": 1.53, "tensor": [[-0.13, 0, 0], [0, -0.13, 0], [0, 0, 4.85]]}, {"site": "O", "mean": -2.55, "tensor": [[-2.48, 0, 0], [0, -2.48, 0], [0, 0, -2.67]]}, {"site": "N", "mean": -2.04, "tensor": [[-1.2, 0, 0], [0, -1.2, 0], [0, 0, -3.73]]}], "infrared_active_frequencies_cm-1": [196, 261, 441, 458, 654, 2140], "permittivity_that_each_adds": [2.89, 1.84, 1.39, 0.64, 0.04, 0.13], "other_optical_frequencies_cm-1": [96, 192, 217, 498, 507, 1331], "highest_polar_longitudinal_frequency_cm-1": 2236}, "ground_state": {"method": "r²SCAN", "program": "our DFT code", "energy_above_hull_meV_per_atom": 0, "magnetic_order_without_4f_moments": "none"}, "notes_on_the_results": {"notes": ["Of the 6.94 that the ions add to the mean permittivity, 2.89 comes from the vibration at 196 cm⁻¹ (kinetic energy 59% N, 29% C and 12% Er), 1.84 from that at 261 cm⁻¹ (56% N, 21% C and 15% Er) and 1.39 from that at 441 cm⁻¹ (92% O). The polar vibrations' mean frequency, weighted by what each adds and taken over inverse squares, is 249 cm⁻¹.", "The lowest optical vibration's kinetic energy is 91% Er, and the highest one's 71% C and 29% N.", "The structure's symmetry forbids piezoelectricity.", "The remaining notes are on the crystal's structure and ground state.", "An estimate puts this formula's other structure higher. It rests on a stored DFT result in VASP's r²SCAN, shifted by a fit to the scale of our DFT code's r²SCAN. Only the shift depends on a structure that a learned potential relaxed."]}, "run_times": {"this_property": ["Our DFT code, r²SCAN DFPT Γ-point phonons, permittivity and Born charges with their ground state (7 atoms, 144 k-points, 192-point k-mesh for the field's response in a reduced basis, 896-point k-mesh for the sum of the electric susceptibility): 71 s on 16 vCPUs (AMD EPYC)."]}}